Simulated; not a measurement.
{"formula": "RbNiScCl6", "space_group": "P312", "property": "effective masses", "method": {"name": "r²SCAN+U+rVV10 without spin–orbit coupling or phonons, as the bare bands' conductivity masses, averaged over each edge's carriers at 300 K", "program": "The DFT code and BoltzTraP2 26.3.1"}, "notes": ["A carrier's mass is the harmonic mean over directions.", "The distance to the next band is the least at one k-point, among the states within 0.1 eV of the edge.", "A density-of-states mass is that of one band with both spins which would hold as many carriers.", "The moments are held in their order, which a real crystal may have lost at 300 K. Another order, even of nearly the same energy, can halve or double a heavy mass.", "These masses can depend strongly on the U, and with the same U two codes differed by a quarter in one of our tests. Real carriers in such a crystal may hop as small polarons, which are left out.", "Coordinates of k are in the reciprocal axes of the conventional cell.", "The remaining notes are on the crystal's structure and ground state.", "In our tests on five chlorides and bromides, the gap in r²SCAN with a U was up to 1.5 eV too narrow.", "r²SCAN+U+rVV10 can choose the wrong magnetic order, or give one to a crystal that really has none."], "caution": "Some of these results are doubtful; see the notes after them.", "values": {"electron_mass_mₑ": 22, "electron_masses_by_direction_mₑ": {"in the ab plane": 17, "along c": 48}, "electron_density_of_states_mass_mₑ": 11, "effective_density_of_conduction_states_at_300_K_per_cm3": 9.1e+20, "conduction_bottom_at": "near k = (0.67, −0.33, 0.35)", "distance_to_the_next_conduction_band_of_its_spin_eV": 0.0, "distance_to_the_conduction_bottom_of_the_other_spin_eV": 0.61, "hole_mass_mₑ": 6.7, "hole_masses_by_direction_mₑ": {"in the ab plane": 4.8, "along c": 28}, "hole_density_of_states_mass_mₑ": 6.9, "effective_density_of_valence_states_at_300_K_per_cm3": 4.5e+20, "valence_top_at": "near k = (0, 0, 0.17)", "distance_to_the_next_valence_band_of_its_spin_eV": 0.0, "distance_to_the_valence_top_of_the_other_spin_eV": 0.27}, "structure": {"cell": {"a": 6.332, "c": 7.289}, "sites": [["Rb", "1a", 0, 0, 0], ["Ni", "1d", "1/3", "2/3", 0.5], ["Sc", "1f", "2/3", "1/3", 0.5], ["Cl", "6l", 0.0085, 0.371, 0.6921]], "relaxed_in": "r²SCAN+U+rVV10 (U = 2.4 eV on Ni)", "starting_structure": "a calculated one from the Alexandria database"}, "ground_state": {"method": "r²SCAN+U+rVV10", "program": "dft", "energy_above_hull_meV_per_atom": 35, "magnetic_order": "ferromagnetic", "kind_of_order_is_decided_in_this_method": false}, "notes_on_the_results": {"notes": ["The remaining notes are on the crystal's structure and ground state.", "The magnetic order is undecided, since the lowest states are too close to rank with confidence."], "on_the_method": {"known_error": "We have no test on magnets or on bands as narrow as its electrons' and holes', whose masses depend strongly on the functional and the U, and whose real carriers often hop as small polarons."}}, "run_times": {"this_property": ["r²SCAN+U+rVV10 single point with band energies, 5 runs (9 atoms, 192 k-points, spin-polarised): from 9 s (bands at 2 k-points) to 55 s (bands at 320 k-points) on 16 vCPUs (Intel Xeon), summing to 2.8 min.", "BoltzTraP2, band interpolation and Boltzmann transport (9 atoms, 8 bands, 197 irreducible k-points): 5 s on 4 vCPUs (Intel Xeon).", "Together these used 45 vCPU-minutes."]}}